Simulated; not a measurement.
{"series": "Ions by the loss of L from Ni(CO)L (L neutral), in the gas", "what_changes": "the ligand L", "about": "These values are gathered from the members' own records, and the series may have further members that aren't given here. A pair of members is compared in the methods that have both. The methods disagree on it if two put it in opposite orders, each by more than any stated margin, and it's otherwise too close to tell if one is within that margin. Signs are counted likewise. A percentage is null where the mean size is within the margin. Agreement between methods doesn't show that they're right.", "quantities": [{"quantity": "the threshold at 0 K of dissociative ionisation, in eV", "methods_and_checks": ["A threshold is the least energy that an electron has to bring for the parts at rest, with no barrier or resonance calculated, and a negative one means that the step gives out energy. Single points in PySCF, in a triple-zeta basis with diffuse functions (quadruple zeta for CCSD(T)), on ωB97X-D3(BJ) structures, with a shared spin–orbit shift and, unless the value is vertical, zero-point energy. A member may never have been made. Each ion has the lowest form that any start reached. Other isomers weren't searched for, and may lie lower. The check that follows covers only the members that are marked as within it. On 16 measured thresholds of dissociative ionisation (of halomethanes, three hydrides and three carbonyls), ωB97M-V is off by a mean of 0.25 eV (2.1%), which passes the limit of 3% that was set beforehand, as do its trends."], "members": [{"member": "e⁻ + Ni(C2H4)(CO) → Ni(CO)⁺ + C2H4 + 2 e⁻ (L = C2H4, ethylene)", "note": "ωB97M-V is 0.81 eV from CCSD(T) for this value, so the main value is unsure. CCSD(T) is unsure, since its triples move it by 1.32 eV for this value.", "ωB97M-V": 8.68, "PBE0-D3(BJ)": 9.05, "r²SCAN-D4": 10.05, "B2GP-PLYP-D3(BJ)": 10.46, "CCSD(T)": 9.5}, {"member": "e⁻ + Ni(CO)2 → Ni(CO)⁺ + CO + 2 e⁻ (L = CO, carbonyl)", "note": "ωB97M-V is 0.83 eV from CCSD(T) for this value, so the main value is unsure. CCSD(T) is unsure, since its triples move it by 1.38 eV for this value.", "ωB97M-V": 8.81, "PBE0-D3(BJ)": 9.27, "r²SCAN-D4": 10.33, "B2GP-PLYP-D3(BJ)": 10.74, "CCSD(T)": 9.64}, {"member": "e⁻ + Ni(CO)(N2) → Ni(CO)⁺ + N2 + 2 e⁻ (L = N2, dinitrogen)", "note": "ωB97M-V is 0.84 eV from CCSD(T) for this value, so the main value is unsure. CCSD(T) is unsure, since its triples move it by 1.25 eV for this value.", "ωB97M-V": 8.13, "PBE0-D3(BJ)": 8.54, "r²SCAN-D4": 9.51, "B2GP-PLYP-D3(BJ)": 9.96, "CCSD(T)": 8.97}, {"member": "e⁻ + Ni(CO)(CNMe) → Ni(CO)⁺ + CNMe + 2 e⁻ (L = CNMe, methyl isocyanide)", "note": "ωB97M-V is 0.94 eV from CCSD(T) for this value, so the main value is unsure. CCSD(T) is unsure, since its triples move it by 1.31 eV for this value.", "ωB97M-V": 9.01, "PBE0-D3(BJ)": 9.44, "r²SCAN-D4": 10.39, "B2GP-PLYP-D3(BJ)": 10.94, "CCSD(T)": 9.95}, {"member": "e⁻ + Ni(CO)(PF3) → Ni(CO)⁺ + PF3 + 2 e⁻ (L = PF3, trifluorophosphine)", "note": "ωB97M-V is 0.78 eV from CCSD(T) for this value, so the main value is unsure. CCSD(T) is unsure, since its triples move it by 1.28 eV for this value.", "ωB97M-V": 8.64, "PBE0-D3(BJ)": 8.97, "r²SCAN-D4": 9.95, "B2GP-PLYP-D3(BJ)": 10.43, "CCSD(T)": 9.42}, {"member": "e⁻ + Ni(CO)(PH3) → Ni(CO)⁺ + PH3 + 2 e⁻ (L = PH3, phosphine)", "note": "ωB97M-V is 0.82 eV from CCSD(T) for this value, so the main value is unsure. CCSD(T) is unsure, since its triples move it by 1.27 eV for this value. Its own record has more doubts.", "ωB97M-V": 8.53, "PBE0-D3(BJ)": 8.88, "r²SCAN-D4": 9.76, "B2GP-PLYP-D3(BJ)": 10.36, "CCSD(T)": 9.35}, {"member": "e⁻ + Ni(CO)(PMe3) → Ni(CO)⁺ + PMe3 + 2 e⁻ (L = PMe3, trimethylphosphine)", "note": "ωB97M-V is 0.93 eV from CCSD(T) for this value, so the main value is unsure. CCSD(T) is unsure, since its triples move it by 1.33 eV for this value. Its own record has more doubts.", "ωB97M-V": 8.92, "PBE0-D3(BJ)": 9.29, "r²SCAN-D4": 10.18, "B2GP-PLYP-D3(BJ)": 10.86, "CCSD(T)": 9.85}], "agreement": {"margin": 0.05, "all methods": {"on_each_member's_sign": {"agree": 7, "disagree": 0}, "on_each_pair's_order": {"agree": 19, "disagree": 1, "too_close_to_tell": 1}}, "PBE0-D3(BJ) against ωB97M-V": {"on_each_member's_sign": {"agree": 7, "disagree": 0}, "on_each_pair's_order": {"agree": 19, "disagree": 0, "too_close_to_tell": 2}, "mean_difference": 0.389, "mean_absolute_difference_as_percent_of_the_mean_size": 4.5, "mean_absolute_difference_in_changes_between_members_as_percent_of_their_mean_size": 16.4}, "r²SCAN-D4 against ωB97M-V": {"on_each_member's_sign": {"agree": 7, "disagree": 0}, "on_each_pair's_order": {"agree": 19, "disagree": 1, "too_close_to_tell": 1}, "mean_difference": 1.35, "mean_absolute_difference_as_percent_of_the_mean_size": 15.6, "mean_absolute_difference_in_changes_between_members_as_percent_of_their_mean_size": 32.9}, "B2GP-PLYP-D3(BJ) against ωB97M-V": {"on_each_member's_sign": {"agree": 7, "disagree": 0}, "on_each_pair's_order": {"agree": 20, "disagree": 0, "too_close_to_tell": 1}, "mean_difference": 1.86, "mean_absolute_difference_as_percent_of_the_mean_size": 21.5, "mean_absolute_difference_in_changes_between_members_as_percent_of_their_mean_size": 24.0}, "CCSD(T) against ωB97M-V": {"on_each_member's_sign": {"agree": 7, "disagree": 0}, "on_each_pair's_order": {"agree": 20, "disagree": 0, "too_close_to_tell": 1}, "mean_difference": 0.851, "mean_absolute_difference_as_percent_of_the_mean_size": 9.8, "mean_absolute_difference_in_changes_between_members_as_percent_of_their_mean_size": 20.1}}}, {"quantity": "the threshold at 0 K of dissociative attachment, with the electron on what remains, in eV", "methods_and_checks": ["A threshold is the least energy that an electron has to bring for the parts at rest, with no barrier or resonance calculated, and a negative one means that the step gives out energy. Single points in PySCF, in a triple-zeta basis with diffuse functions (quadruple zeta for CCSD(T)), on ωB97X-D3(BJ) structures, with a shared spin–orbit shift and, unless the value is vertical, zero-point energy. A member may never have been made. Each ion has the lowest form that any start reached. Other isomers weren't searched for, and may lie lower. Thresholds of attachment aren't checked against measurements."], "members": [{"member": "e⁻ + Ni(C2H4)(CO) → Ni(CO)⁻ + C2H4 (L = C2H4, ethylene)", "ωB97M-V": 1.2, "PBE0-D3(BJ)": 1.11, "r²SCAN-D4": 1.15, "B2GP-PLYP-D3(BJ)": 1.1, "CCSD(T)": 1.0}, {"member": "e⁻ + Ni(CO)2 → Ni(CO)⁻ + CO (L = CO, carbonyl)", "ωB97M-V": 1.32, "PBE0-D3(BJ)": 1.33, "r²SCAN-D4": 1.43, "B2GP-PLYP-D3(BJ)": 1.38, "CCSD(T)": 1.14}, {"member": "e⁻ + Ni(CO)(N2) → Ni(CO)⁻ + N2 (L = N2, dinitrogen)", "ωB97M-V": 0.64, "PBE0-D3(BJ)": 0.6, "r²SCAN-D4": 0.61, "B2GP-PLYP-D3(BJ)": 0.6, "CCSD(T)": 0.47}, {"member": "e⁻ + Ni(CO)(CNMe) → Ni(CO)⁻ + CNMe (L = CNMe, methyl isocyanide)", "ωB97M-V": 1.52, "PBE0-D3(BJ)": 1.5, "r²SCAN-D4": 1.5, "B2GP-PLYP-D3(BJ)": 1.58, "CCSD(T)": 1.45}, {"member": "e⁻ + Ni(CO)(PF3) → Ni(CO)⁻ + PF3 (L = PF3, trifluorophosphine)", "ωB97M-V": 1.15, "PBE0-D3(BJ)": 1.03, "r²SCAN-D4": 1.06, "B2GP-PLYP-D3(BJ)": 1.08, "CCSD(T)": 0.93}, {"member": "e⁻ + Ni(CO)(PH3) → Ni(CO)⁻ + PH3 (L = PH3, phosphine)", "ωB97M-V": 1.04, "PBE0-D3(BJ)": 0.94, "r²SCAN-D4": 0.86, "B2GP-PLYP-D3(BJ)": 1.01, "CCSD(T)": 0.85}, {"member": "e⁻ + Ni(CO)(PMe3) → Ni(CO)⁻ + PMe3 (L = PMe3, trimethylphosphine)", "ωB97M-V": 1.43, "PBE0-D3(BJ)": 1.35, "r²SCAN-D4": 1.28, "B2GP-PLYP-D3(BJ)": 1.5, "CCSD(T)": 1.35}], "agreement": {"margin": 0.05, "all methods": {"on_each_member's_sign": {"agree": 7, "disagree": 0}, "on_each_pair's_order": {"agree": 19, "disagree": 1, "too_close_to_tell": 1}}, "PBE0-D3(BJ) against ωB97M-V": {"on_each_member's_sign": {"agree": 7, "disagree": 0}, "on_each_pair's_order": {"agree": 19, "disagree": 0, "too_close_to_tell": 2}, "mean_difference": -0.0629, "mean_absolute_difference_as_percent_of_the_mean_size": 5.5, "mean_absolute_difference_in_changes_between_members_as_percent_of_their_mean_size": 16.7}, "r²SCAN-D4 against ωB97M-V": {"on_each_member's_sign": {"agree": 7, "disagree": 0}, "on_each_pair's_order": {"agree": 19, "disagree": 1, "too_close_to_tell": 1}, "mean_difference": -0.0586, "mean_absolute_difference_as_percent_of_the_mean_size": 7.6, "mean_absolute_difference_in_changes_between_members_as_percent_of_their_mean_size": 33.1}, "B2GP-PLYP-D3(BJ) against ωB97M-V": {"on_each_member's_sign": {"agree": 7, "disagree": 0}, "on_each_pair's_order": {"agree": 20, "disagree": 0, "too_close_to_tell": 1}, "mean_difference": -0.00714, "mean_absolute_difference_as_percent_of_the_mean_size": 5.2, "mean_absolute_difference_in_changes_between_members_as_percent_of_their_mean_size": 24.2}, "CCSD(T) against ωB97M-V": {"on_each_member's_sign": {"agree": 7, "disagree": 0}, "on_each_pair's_order": {"agree": 20, "disagree": 0, "too_close_to_tell": 1}, "mean_difference": -0.159, "mean_absolute_difference_as_percent_of_the_mean_size": 13.4, "mean_absolute_difference_in_changes_between_members_as_percent_of_their_mean_size": 19.8}}}, {"quantity": "the threshold at 0 K of dissociative attachment, with the electron on what is lost, in eV", "methods_and_checks": ["A threshold is the least energy that an electron has to bring for the parts at rest, with no barrier or resonance calculated, and a negative one means that the step gives out energy. Single points in PySCF, in a triple-zeta basis with diffuse functions (quadruple zeta for CCSD(T)), on ωB97X-D3(BJ) structures, with a shared spin–orbit shift and, unless the value is vertical, zero-point energy. A member may never have been made. Each ion has the lowest form that any start reached. Other isomers weren't searched for, and may lie lower. Thresholds of attachment aren't checked against measurements."], "members": [{"member": "e⁻ + Ni(CO)(CNMe) → Ni(CO) + CNMe⁻ (as loosely held pieces) (L = CNMe, methyl isocyanide)", "note": "CNMe⁻ has 1 stretched or broken N–C bond (3.40 Å). Without the long bond, its pieces are CN (Hirshfeld charge -0.92) and CH3 (Hirshfeld charge -0.08). So this value isn't comparable with an intact ion's.", "ωB97M-V": 2.13, "PBE0-D3(BJ)": 2.44, "r²SCAN-D4": 2.45, "B2GP-PLYP-D3(BJ)": 2.45, "CCSD(T)": 2.31}, {"member": "e⁻ + Ni(CO)(PF3) → Ni(CO) + PF3⁻ (L = PF3, trifluorophosphine)", "ωB97M-V": 1.89, "PBE0-D3(BJ)": 1.86, "r²SCAN-D4": 2.08, "B2GP-PLYP-D3(BJ)": 2.11, "CCSD(T)": 2.06}], "agreement": {"margin": 0.05, "all methods": {"on_each_member's_sign": {"agree": 2, "disagree": 0}, "on_each_pair's_order": {"agree": 1, "disagree": 0}}, "PBE0-D3(BJ) against ωB97M-V": {"on_each_member's_sign": {"agree": 2, "disagree": 0}, "on_each_pair's_order": {"agree": 1, "disagree": 0}, "mean_difference": 0.14, "mean_absolute_difference_as_percent_of_the_mean_size": 8.5, "mean_absolute_difference_in_changes_between_members_as_percent_of_their_mean_size": 141.7}, "r²SCAN-D4 against ωB97M-V": {"on_each_member's_sign": {"agree": 2, "disagree": 0}, "on_each_pair's_order": {"agree": 1, "disagree": 0}, "mean_difference": 0.255, "mean_absolute_difference_as_percent_of_the_mean_size": 12.7, "mean_absolute_difference_in_changes_between_members_as_percent_of_their_mean_size": 54.2}, "B2GP-PLYP-D3(BJ) against ωB97M-V": {"on_each_member's_sign": {"agree": 2, "disagree": 0}, "on_each_pair's_order": {"agree": 1, "disagree": 0}, "mean_difference": 0.27, "mean_absolute_difference_as_percent_of_the_mean_size": 13.4, "mean_absolute_difference_in_changes_between_members_as_percent_of_their_mean_size": 41.7}, "CCSD(T) against ωB97M-V": {"on_each_member's_sign": {"agree": 2, "disagree": 0}, "on_each_pair's_order": {"agree": 1, "disagree": 0}, "mean_difference": 0.175, "mean_absolute_difference_as_percent_of_the_mean_size": 8.7, "mean_absolute_difference_in_changes_between_members_as_percent_of_their_mean_size": 4.2}}}]}